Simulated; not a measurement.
{"fragment": "CH4", "formula": "CH4", "face": "β-Mo₂N(001)", "about": "Part of a network of reactions for the thermal atomic layer deposition of Mo2N on itself. The slab was cut from the crystal at rev-vdW-DF2's lattice (a = 4.244, c = 7.987 Å), and is 10.3 Å thick, with its lowest 67% of atoms held and Mo and N outermost. In rev-vdW-DF2 it had the lowest surface energy of 12 endings with the film's own formula, of 8 low-index faces that aren't polar, each in its smallest cell. In rev-vdW-DF2's tests of this slab with Cl, CO and an adatom, a finer k-mesh than the energies' moved an energy of adsorption by up to 0.03 eV (1.3%), a wider cell (where the site was the same) by 0.01 eV (0.4%), and more held layers by 0.01 eV (0.6%), where the percentages are of those energies' mean size. In rev-vdW-DF2 3.5% of the bulk crystal's phonon modes are imaginary, down to 125i cm⁻¹, so it may distort, though this slab didn't. By that functional's static energies this ending would take up more N wherever the film is stable, so a lone fragment here binds to a face that would probably be partly covered. Vibrations are taken on a rigid slab, so by the reduced mass the stretch of a bond to one of its N, other than H's, can be a quarter or more too low. The film is taken to be this form of the crystal, though it may grow in another, or be amorphous.", "method": "Plane-wave PAW DFT. rev-vdW-DF2 made the structures and vibrations, from starts that learned potentials proposed, and r²SCAN+rVV10, optB88-vdW and RPBE are single points on those structures. optB88-vdW is close kin to rev-vdW-DF2, so their agreement shows little, and RPBE has no dispersion, so it binds large fragments too weakly. A star marks what is adsorbed. Each fragment is alone in its cell on a clean face, where a film that grows is crowded and rough. Energies are electronic, with no zero-point energy unless they say so. The slab is Mo72N36, with its lowest 72 atoms held, in a cell of 1.08 nm² by 27.5 Å, with a dipole correction. Its k-mesh is 2×2 shifted for structures and 3×3 shifted for energies, which are extrapolated from a Gaussian smearing of 0.2 eV. Each energy had a search for lower electronic states. rev-vdW-DF2's also tested for a magnet, and the other methods have spin only where it found one. Free molecules and solids were relaxed in rev-vdW-DF2 too, in cells and meshes of their own, and each method has one cutoff for them and the slab. Atoms count as bonded within 1.22 times the sum of their covalent radii plus 0.1 Å, and hollows of different stacking aren't told apart. Wavenumbers are with the slab held still, so by the reduced mass the stretch of a bond to one of its atoms is too low, by up to about half where that atom is much the lighter.", "search": "The learned potential PET-MAD relaxed 32 starts, which were made by docking it at random sites. It then tried 16 changes to the lowest. Another learned potential relaxed 96 more starts. DFT relaxed 5 of the proposed structures.", "known_errors": ["Against 9 binding energies of H, O and small molecules on Ru, Rh and Ir, derived from measurements, the mean absolute error was 0.33 eV (29% of the mean size) in rev-vdW-DF2, 0.49 (43%) in r²SCAN+rVV10, 0.33 (29%) in optB88-vdW and 0.29 (25%) in RPBE. In rev-vdW-DF2, all of them were too strong. RPBE's error is mostly that of NH₃ and two alkanes, which it binds too weakly or not at all. In rev-vdW-DF2, 7 differences between them of over 0.2 eV (0.61 on average) were 25% off, and 100% had the right sign. So rev-vdW-DF2 missed our pass mark (0.2 eV and 25%, with differences under 50% off and 85% right in sign). Trends between faces are barely tested. No measured case had a halogen, a precursor or a large ligand, or was on Mo or a compound.", "A random 75 early fragments were searched again, about three times as hard and from another seed. In rev-vdW-DF2 that found a state over 0.1 eV lower (3% of a mean formation energy) in 6 of them, by at most 0.8 eV. The larger ones among them had had about 50 to 65 starts on PET-MAD, where later ones have 112."], "adsorption_energy_eV": {"reaction": "CH4(g) → CH4*", "rev-vdW-DF2": -0.21, "r²SCAN+rVV10": -0.29, "optB88-vdW": -0.24, "RPBE": 0.19, "range": "0.48 eV, 206% of their mean size (0.08 eV without RPBE)", "signs": "differ, but only by RPBE's"}, "desorption": {"about": "Whole, by detailed balance with an ideal gas, assuming that every collision sticks with no barrier, on 15 sites a nm². It may react sooner. The adsorbate's atoms vibrate harmonically on a rigid slab, with imaginary modes and those under 50 cm⁻¹ raised to that, which understates the entropy of what is loosely bound.", "°C": [200, 300, 400], "rev-vdW-DF2_zero_point_change_on_adsorbing_eV": 0.02, "free_energy_of_adsorption_at_10_Pa_eV": {"rev-vdW-DF2": [0.68, 0.85, 1.02], "r²SCAN+rVV10": [0.59, 0.77, 0.94], "optB88-vdW": [0.65, 0.83, 1.0]}, "log10_rate_constant_per_s": {"rev-vdW-DF2": [11.5, 11.8, 11.9], "r²SCAN+rVV10": [10.6, 11.0, 11.2], "optB88-vdW": [11.2, 11.5, 11.7], "range": [0.9, 0.8, 0.7]}, "unbound_at_this_structure_or_too_weakly_bound_for_a_rate_in": ["RPBE"]}, "in_rev-vdW-DF2": {"bonded": "no bond to the slab", "bonds_to_the_slab_Å": "none, and the nearest contact is 2.45 Å", "own_bonds_Å": {"C1–H2": 1.1, "C1–H3": 1.11, "C1–H4": 1.1, "C1–H5": 1.11}, "bader_charge_e": -0.04, "bader_charges_e": {"C1": -0.06, "H2": 0.03, "H3": -0.02, "H4": 0.03, "H5": -0.02}, "work_function_eV": {"clean": 4.15, "with_it": 3.85}, "largest_move_of_a_slab_atom_Å": 0.02, "wavenumbers_cm-1": "58 76 89 106 125 210 1223 1296 1298 1480 1511 2839 2905 3013 3074", "poses_and_their_eV_above_it_on_the_structures_mesh": [["no bond to the slab", 0.0], ["no bond to the slab", 0.02]], "structure_Å": "C1 0.00 0.00 2.63; H2 -0.65 -0.64 3.23; H3 -0.64 0.67 2.02; H4 0.65 0.63 3.25; H5 0.65 -0.66 2.02"}, "run_times": ["a search for a fragment's poses with the learned potential PET-MAD (113 atoms): 149 s on 16 vCPUs (Intel Xeon).", "relaxations with a learned potential, and not DFT (113 atoms): 14 s on one shared H100.", "rev-vdW-DF2 relaxation of a slab, 6 runs (108 to 113 atoms): 56 to 562 s each on 16 vCPUs (AMD EPYC, Intel Xeon).", "rev-vdW-DF2 single point on a slab, with a search for lower electronic states, 3 runs (108 to 113 atoms): 31 to 1,487 s each on 16 vCPUs (AMD EPYC, Intel Xeon).", "r²SCAN+rVV10 single point on a slab, with a search for lower electronic states, 2 runs (108 to 113 atoms): 206 to 227 s each on 16 vCPUs (AMD EPYC).", "optB88-vdW single point on a slab, with a search for lower electronic states, 2 runs (108 to 113 atoms): 92 to 95 s each on 16 vCPUs (AMD EPYC, Intel Xeon).", "RPBE single point on a slab, with a search for lower electronic states, 2 runs (108 to 113 atoms): 81 to 122 s each on 16 vCPUs (Intel Xeon).", "rev-vdW-DF2 force constants of an adsorbate by finite differences in the DFT code (113 atoms): 621 s on 16 vCPUs (AMD EPYC)."]}